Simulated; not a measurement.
{"material": "amorphous SiO₂/largely crystalline HfO₂ with an oxide layer of 50% Rb and 50% Ta", "family": "dipole layers between amorphous silica and largely crystalline hafnia", "design": {"dopant": "Rb", "codopant": "Ta", "share": 50}, "added_cations_1e14_per_cm2": {"Rb": 3.63, "Ta": 3.63}, "method": "Learned potentials made this structure. NEP89 quenched the two films, and PET-MAD relaxed them, and then, with every mass set to 25 u, melted the middle of the stack at 5000 K, held it at 3200 K for 4.5 ps, cooled it to 1400 K in 9 ps and then to 100 K, and relaxed it. r²SCAN at 500 eV (PAW, Γ point, dipole correction) then relaxed it for up to 12 steps, towards 0.12 eV/Å. Atoms tagged 0 stayed where the potentials put them, and those tagged 2 moved as one body. The undoped stacks' and crystalline oxides' values were calculated beforehand in the DFT code, with the same PAW files. A threshold shift is the vacuum step of a blank, which is the same stack with a layer of HfO₂, less this stack's.", "check_against_measurements": "This method missed its check: for six elements, differences between mean shifts were 0.32 V off, where 0.25 was allowed and predicting no change gives 0.44. That supports a large change's direction, and not its size. The other quantities are unchecked. No measured shift was compared for Rb.", "limits": "There is no silicon channel, gate metal or fixed charge, and the layer was put at the interface by hand. The potentials have no explicit long-range electrostatics. PET-MAD's energies favour large dipoles more than r²SCAN's do, so it probably exaggerates differences between layers. The slab's free faces can set its gap. The melt's height is fixed by an assumed volume for each oxide, which the added thickness mostly repeats.", "note": "This is one small glass. Its step scatters from glass to glass by 0.6 to 1.2 V, depending on the layer, so only the mean of many is a prediction. A state's shares are as the DFT code divides it among the atoms, and another division would give other shares.", "zero_of_the_shifts": "The blank only adds HfO₂ to HfO₂, which should shift nothing, yet its vacuum step lies 0.26 ± 0.05 V from that of the stack with no layer, for an unknown cause. So the zero of these shifts is unsure by about that much, and those from the blank were mostly more negative than the measured ones.", "threshold_shift_of_all_cells_V": {"mean": -1.18, "standard_error": 0.084, "cells": 128, "mean_from_the_stack_with_no_layer": -0.916}, "r2SCAN": {"vacuum_step_hafnia_less_silica_eV": -0.163, "slab_gap_eV": 3.855, "highest_filled_state_shares": {"Si": 0.0, "O": 0.96, "Hf": 0.03, "Rb": 0.01, "Ta": 0.0}, "lowest_empty_state_shares": {"Si": 0.0, "O": 0.38, "Hf": 0.17, "Rb": 0.01, "Ta": 0.44}, "threshold_shift_V": -1.377, "largest_force_left_eV_per_angstrom": 0.109, "dopants": {"Rb": {"effective_coordination_number": 5.77, "oxygen_bond_angstrom": 3.028, "share_of_its_oxygens_on_Si": 0.57, "share_of_its_oxygens_on_Hf": 0.43}, "Ta": {"effective_coordination_number": 4.85, "oxygen_bond_angstrom": 1.938, "share_of_its_oxygens_on_Si": 0.06, "share_of_its_oxygens_on_Hf": 0.76}}, "Si_O_Si_bridges": 45, "oxygens_on_one_Si": 6, "O_O_bonds": 0}, "structure_from_the_learned_potentials": {"cell_angstrom": [10.5, 10.5, 30.0], "elements": "Si O Si O O O O Si Si Si O Si Si O O O O O Si O O O Si Si O O Si O O Si Si O Si O O O O O Si O O Si O O O O O Si Si O O O O Si Si O O O O O O Si Si O O O O Si O Si O O O Hf Hf O Hf Hf O Hf Hf O O O O O O O O O Hf Hf Hf O O O O O O O Hf Hf Hf Hf O O O O Hf O O O Hf O O Hf O O O O O Hf O O O O O Hf O O O O Hf O Hf Hf Hf Hf O O O O O Hf O O O O Rb O O Ta Rb Rb Ta Rb O O O O Ta O O Ta", "tags": "11111001000011011001110101010110000100111000010100101100000111001011101122211121121121111122211112121112121211111212221211212212111211111211122111111111111111111111", "positions_angstrom": [[6.427, 6.842, 9.797], [9.37, 9.714, 12.512], [1.765, 4.36, 10.713], [3.407, 1.304, 12.268], [7.226, 0.29, 9.992], [4.228, 0.771, 6.121], [3.615, 0.023, 8.476], [9.892, 6.059, 10.135], [8.544, 1.323, 6.237], [1.654, 8.799, 6.742], [7.317, 7.693, 6.219], [6.32, 3.353, 6.274], [7.731, 4.45, 10.896], [6.957, 3.142, 10.321], [10.498, 6.438, 8.663], [6.72, 5.734, 10.952], [8.976, 4.716, 9.91], [3.289, 8.769, 6.572], [4.272, 9.977, 7.091], [6.715, 8.323, 10.312], [0.762, 0.85, 12.269], [8.171, 8.226, 14.407], [1.027, 1.058, 5.953], [5.732, 2.999, 9.282], [3.034, 5.487, 8.138], [4.598, 2.057, 9.947], [7.544, 6.204, 6.861], [9.293, 7.221, 10.965], [8.376, 9.32, 8.102], [3.828, 0.897, 10.749], [8.422, 2.787, 13.214], [3.107, 3.1, 7.247], [0.102, 6.146, 7.083], [7.594, 2.522, 5.689], [7.888, 10.376, 5.822], [8.769, 1.748, 11.991], [9.104, 5.886, 6.554], [1.35, 9.315, 8.283], [1.931, 1.897, 12.686], [9.807, 0.228, 10.068], [0.701, 5.518, 11.026], [2.081, 4.222, 7.783], [1.308, 1.248, 7.558], [0.946, 4.78, 6.775], [2.177, 1.953, 5.174], [1.687, 3.276, 11.881], [8.712, 1.345, 7.882], [6.413, 9.748, 10.965], [7.343, 9.203, 6.822], [6.665, 4.953, 6.281], [6.999, 2.596, 13.906], [1.139, 9.95, 5.694], [4.81, 10.112, 10.929], [4.014, 5.538, 9.405], [8.544, 0.18, 9.006], [5.803, 9.532, 7.213], [6.145, 2.661, 7.752], [0.892, 7.412, 6.433], [7.179, 6.339, 8.44], [8.267, 4.235, 12.415], [1.514, 3.712, 9.236], [9.787, 0.552, 11.695], [2.012, 0.276, 8.67], [4.918, 3.121, 5.436], [3.206, 5.13, 10.752], [10.025, 1.533, 5.592], [2.241, 0.69, 10.206], [8.119, 9.625, 13.571], [5.136, 4.461, 9.11], [3.613, 2.255, 5.947], [4.795, 6.931, 9.556], [6.79, 9.729, 12.558], [1.949, 9.627, 22.977], [8.955, 7.956, 24.107], [0.216, 5.519, 22.499], [0.299, 6.016, 20.441], [8.887, 2.617, 21.932], [7.127, 5.999, 18.546], [8.965, 4.53, 23.004], [0.164, 4.274, 19.323], [5.025, 7.942, 20.427], [7.206, 6.711, 24.235], [6.924, 3.429, 16.533], [7.232, 1.22, 21.743], [5.454, 1.564, 23.681], [0.347, 10.135, 17.907], [5.777, 7.538, 18.616], [6.086, 4.318, 18.891], [8.841, 1.808, 16.848], [2.06, 0.864, 19.693], [3.696, 0.228, 23.514], [7.198, 0.228, 23.525], [5.453, 7.964, 24.1], [3.264, 8.744, 20.672], [3.655, 1.261, 21.813], [3.672, 2.579, 17.826], [8.606, 10.184, 19.581], [3.708, 9.15, 24.817], [8.755, 4.637, 18.563], [8.956, 1.56, 23.697], [10.449, 0.439, 19.679], [2.991, 2.741, 15.911], [4.042, 4.066, 19.353], [3.716, 5.523, 22.497], [8.163, 0.35, 14.617], [1.955, 1.564, 23.679], [7.454, 6.309, 20.534], [1.944, 7.057, 22.3], [7.694, 2.872, 18.275], [1.176, 2.402, 16.717], [6.854, 8.886, 20.663], [0.892, 10.25, 15.31], [2.043, 2.638, 21.853], [5.466, 4.536, 22.994], [9.453, 2.343, 19.598], [0.195, 0.226, 23.524], [5.446, 7.056, 22.295], [3.706, 6.709, 24.238], [6.568, 1.146, 17.919], [0.201, 9.146, 24.825], [3.829, 6.074, 20.482], [6.848, 9.778, 18.653], [7.195, 9.149, 24.826], [3.022, 10.333, 17.274], [1.965, 4.534, 22.996], [0.206, 6.705, 24.244], [7.228, 3.661, 21.387], [7.221, 5.52, 22.497], [0.148, 3.651, 21.457], [4.899, 2.172, 19.872], [0.893, 5.189, 17.648], [5.455, 9.629, 22.965], [6.748, 1.667, 15.718], [8.471, 7.769, 18.499], [10.357, 1.53, 15.623], [8.68, 8.14, 20.504], [5.511, 2.519, 21.884], [1.952, 7.959, 24.106], [9.693, 2.842, 14.206], [0.164, 8.916, 20.491], [0.165, 1.118, 21.668], [8.959, 7.053, 22.299], [8.949, 9.623, 22.98], [1.721, 7.678, 20.265], [2.831, 4.703, 15.567], [10.303, 7.952, 16.321], [4.934, 9.989, 19.292], [1.89, 7.666, 18.244], [1.255, 8.416, 11.147], [3.786, 5.513, 17.896], [2.46, 7.663, 15.771], [3.693, 0.871, 18.845], [4.227, 9.75, 14.411], [10.175, 5.917, 13.784], [1.47, 9.179, 16.743], [5.897, 5.125, 14.574], [4.761, 1.768, 15.422], [1.939, 2.081, 14.258], [7.606, 6.332, 16.476], [7.204, 9.357, 16.717], [2.358, 6.067, 16.914], [3.797, 3.71, 21.463], [2.022, 3.584, 19.743], [8.445, 7.968, 16.377]]}, "structure_after_r2SCAN": {"cell_angstrom": [10.5, 10.5, 30.0], "elements": "Si O Si O O O O Si Si Si O Si Si O O O O O Si O O O Si Si O O Si O O Si Si O Si O O O O O Si O O Si O O O O O Si Si O O O O Si Si O O O O O O Si Si O O O O Si O Si O O O Hf Hf O Hf Hf O Hf Hf O O O O O O O O O Hf Hf Hf O O O O O O O Hf Hf Hf Hf O O O O Hf O O O Hf O O Hf O O O O O Hf O O O O O Hf O O O O Hf O Hf Hf Hf Hf O O O O O Hf O O O O Rb O O Ta Rb Rb Ta Rb O O O O Ta O O Ta", "tags": "11111001000011011001110101010110000100111000010100101100000111001011101122211121121121111122211112121112121211111212221211212212111211111211122111111111111111111111", "positions_angstrom": [[6.43, 6.883, 9.793], [9.289, 9.78, 12.532], [1.748, 4.431, 10.702], [3.371, 1.355, 12.235], [7.183, 0.325, 9.924], [4.228, 0.771, 6.121], [3.615, 0.023, 8.476], [9.907, 6.143, 10.156], [8.544, 1.323, 6.237], [1.654, 8.799, 6.742], [7.317, 7.693, 6.219], [6.32, 3.353, 6.274], [7.715, 4.494, 10.927], [6.965, 3.194, 10.304], [10.498, 6.438, 8.663], [6.71, 5.783, 10.955], [8.999, 4.78, 10.006], [3.289, 8.769, 6.572], [4.272, 9.977, 7.091], [6.689, 8.363, 10.33], [0.718, 0.901, 12.222], [7.852, 8.325, 14.324], [1.027, 1.058, 5.953], [5.736, 3.026, 9.279], [3.034, 5.487, 8.138], [4.593, 2.097, 9.94], [7.544, 6.204, 6.861], [9.296, 7.351, 10.902], [8.376, 9.32, 8.102], [3.801, 0.939, 10.727], [8.248, 2.767, 13.236], [3.107, 3.1, 7.247], [0.102, 6.146, 7.083], [7.594, 2.522, 5.689], [7.888, 10.376, 5.822], [8.691, 1.785, 11.993], [9.104, 5.886, 6.554], [1.35, 9.315, 8.283], [1.887, 1.948, 12.635], [9.77, 0.254, 10.084], [0.723, 5.62, 11.038], [2.081, 4.222, 7.783], [1.308, 1.248, 7.558], [0.946, 4.78, 6.775], [2.177, 1.953, 5.174], [1.638, 3.332, 11.844], [8.712, 1.345, 7.882], [6.362, 9.815, 10.922], [7.343, 9.203, 6.822], [6.665, 4.953, 6.281], [6.787, 2.546, 13.848], [1.139, 9.95, 5.694], [4.758, 10.139, 10.875], [4.024, 5.56, 9.393], [8.544, 0.18, 9.006], [5.803, 9.532, 7.213], [6.145, 2.661, 7.752], [0.892, 7.412, 6.433], [7.179, 6.339, 8.44], [8.137, 4.242, 12.472], [1.495, 3.755, 9.235], [9.729, 0.604, 11.703], [2.012, 0.276, 8.67], [4.918, 3.121, 5.436], [3.219, 5.149, 10.74], [10.025, 1.533, 5.592], [2.226, 0.741, 10.182], [7.997, 9.74, 13.544], [5.145, 4.486, 9.085], [3.613, 2.255, 5.947], [4.803, 6.954, 9.527], [6.714, 9.914, 12.507], [1.434, 9.891, 22.878], [8.44, 8.22, 24.008], [-0.299, 5.783, 22.4], [-0.229, 6.29, 20.338], [8.379, 2.877, 21.836], [6.624, 6.247, 18.445], [8.449, 4.794, 22.905], [-0.355, 4.546, 19.238], [4.528, 8.225, 20.341], [6.69, 6.975, 24.136], [6.484, 3.597, 16.469], [6.722, 1.488, 21.654], [4.938, 1.828, 23.582], [-0.186, 10.578, 17.637], [5.276, 7.81, 18.528], [5.57, 4.592, 18.787], [8.353, 2.0, 16.893], [1.528, 1.11, 19.602], [3.181, 0.492, 23.415], [6.682, 0.492, 23.426], [4.937, 8.228, 24.001], [2.756, 9.035, 20.582], [3.131, 1.499, 21.688], [3.204, 2.767, 17.816], [8.121, 10.425, 19.484], [3.192, 9.414, 24.718], [8.243, 4.888, 18.478], [8.44, 1.824, 23.598], [9.942, 0.695, 19.558], [2.625, 2.952, 15.867], [3.527, 4.298, 19.285], [3.201, 5.787, 22.398], [8.106, 0.412, 14.651], [1.439, 1.828, 23.58], [6.957, 6.568, 20.426], [1.429, 7.321, 22.201], [7.146, 3.112, 18.282], [0.808, 2.577, 16.568], [6.382, 9.13, 20.597], [0.645, 10.357, 15.166], [1.516, 2.897, 21.76], [4.951, 4.8, 22.895], [8.933, 2.608, 19.543], [-0.32, 0.49, 23.425], [4.931, 7.32, 22.196], [3.19, 6.973, 24.139], [6.079, 1.36, 17.902], [-0.314, 9.41, 24.726], [3.273, 6.362, 20.39], [6.374, 9.974, 18.565], [6.68, 9.413, 24.727], [2.563, 10.505, 17.317], [1.45, 4.798, 22.897], [-0.309, 6.969, 24.145], [6.719, 3.929, 21.275], [6.705, 5.784, 22.398], [-0.362, 3.925, 21.367], [4.456, 2.446, 19.822], [0.398, 5.412, 17.542], [4.939, 9.893, 22.866], [6.408, 1.788, 15.732], [7.919, 8.076, 18.402], [9.913, 1.493, 15.792], [8.201, 8.394, 20.417], [5.013, 2.8, 21.812], [1.436, 8.223, 24.007], [9.455, 2.836, 14.296], [-0.302, 9.191, 20.332], [-0.354, 1.38, 21.562], [8.443, 7.317, 22.2], [8.434, 9.887, 22.881], [1.252, 7.918, 20.185], [2.335, 4.922, 15.488], [9.831, 8.219, 16.346], [4.488, 10.219, 19.267], [1.414, 7.883, 18.166], [1.153, 8.435, 11.696], [3.316, 5.735, 17.828], [1.998, 7.865, 15.699], [3.218, 1.092, 18.87], [3.875, 9.899, 14.552], [10.069, 5.608, 14.186], [1.044, 9.385, 16.695], [5.719, 5.181, 14.333], [4.436, 1.927, 15.466], [1.909, 2.173, 14.181], [7.113, 6.587, 16.396], [6.707, 9.64, 16.562], [1.896, 6.276, 16.841], [3.282, 3.969, 21.38], [1.505, 3.83, 19.658], [7.97, 8.22, 16.305]]}, "run_times": ["melt and quench of 2 cells with the learned potential PET-MAD, 64 runs (164 atoms): 2,657 to 6,683 s each on 4 vCPUs (AMD EPYC, Intel Xeon).", "r²SCAN relaxation, 128 runs (164 atoms): 102 to 1,099 s each on 16 vCPUs (AMD EPYC, Intel Xeon).", "HSE06 single point, 4 runs (164 atoms): 450 to 1,037 s each on 16 vCPUs (AMD EPYC, Intel Xeon)."]}